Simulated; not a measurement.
{"formula": "SrPt2Zn2", "space_group": "I4/mmm", "property": "electric field gradients and quadrupole couplings", "method": {"name": "r²SCAN", "program": "dft", "known_error": "These runs use's own PAW data, which differ from the ground state's."}, "notes": ["The gradients are for atoms at rest. Vzz is the tensor's principal value of largest size. A coupling is the size of eQVzz/h, for the isotope's tabulated quadrupole moment Q (Stone, IAEA, INDC(NDS)-0833, 2021).", "Spin–orbit coupling is left out, which can move the gradients at and beside Pt. In our tests it moved some heavy elements' by next to nothing, and Bi's in Bi₂Se₃ by over half.", "We haven't compared a gradient at Pt with measurement, so the known error doesn't cover it.", "The remaining notes are on the crystal's structure and ground state.", "Another structure of this formula, one from OQMD in space group I4/mmm too but with its atoms arranged differently, lies 58 meV per atom below the crystal."], "caution": "Some of these results are doubtful; see the notes after them.", "structure": {"cell": {"a": 4.296, "c": 10.38}, "sites": [["Sr", "2a", 0, 0, 0], ["Pt", "4d", 0, 0.5, 0.25], ["Zn", "4e", 0, 0, 0.3782]], "relaxed_in": "r²SCAN", "starting_structure": "a calculated one from the Alexandria database"}, "values": {"sites": {"Sr": {"Vzz_1e21_V_per_m2": -5.62, "asymmetry": 0.0, "isotope": "87Sr", "quadrupole_coupling_size_MHz": 41.4, "highest_NQR_line_MHz": 6.91}, "Pt": {"Vzz_1e21_V_per_m2": 21.7, "asymmetry": 0.0, "Vzz_axis": "along c"}, "Zn": {"Vzz_1e21_V_per_m2": -3.16, "asymmetry": 0.0, "isotope": "67Zn", "quadrupole_coupling_size_MHz": 9.33, "highest_NQR_line_MHz": 2.8}}}, "ground_state": {"method": "r²SCAN", "program": "dft", "energy_above_hull_meV_per_atom": 72, "magnetic_order": "none"}, "notes_on_the_results": {"notes": ["By Löwdin's projections in the DFT code, Pt's d orbitals hold 9.26 electrons, and dxy + dx²−y² − (dxz + dyz)/2 − dz² is −0.08, with z along the axis of Vzz. These counts move charge from anions to cations, so they compare only between sites with like neighbours, and to about 0.03 electron. A positive imbalance makes Vzz more positive, but uneven p orbitals, which aren't counted, often outweigh it.", "The gradient at Pt is what is left of large parts that cancel.", "At Sr and Zn, a coarser mesh of k-points may change the gradient by up to a quarter, or by 0.04 × 10²¹ V/m² where it is small."]}, "run_times": {"this_property": ["r²SCAN single point with electric field gradients (5 atoms, 4,096 k-points): 21 s on 4 vCPUs (Intel Xeon).", "r²SCAN single point with electric field gradients on a coarser k-mesh as a check (5 atoms, 1,944 k-points): 28 s on 4 vCPUs (Intel Xeon).", "r²SCAN single point (5 atoms, 972 k-points): 13 s on 4 vCPUs (AMD EPYC).", "Together these used 4.1 vCPU-minutes."]}}